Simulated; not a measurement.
{"subject": "A step of wet etching: the Si–O bond of Si(CH₃)₃–OSiH₃, attacked in water by NH₃, with 3 further water molecules", "context": "The cluster is a free molecule that stands for one site of a low-k organosilicate, with no lattice to hold it. The etchant is met in ammonia and the SC-1 clean. Clusters and etchants are crossed systematically, so this needn't be a workable etch, and one step's rate isn't a film's etch rate.", "cluster_smiles": "C[Si:1](C)(C)[O:2][SiH3]", "etchant_smiles": "[NH3:3]", "numbered_atoms": "1 is the centre, 2 leaves it, and 3 or an atom like it attacks. Protons on N, O, S and halogens are free to move, so the names are of the starting forms.", "total_charge": 0, "method": {"search": "A learned potential (OrbMol-v2), with a correction for the solvent that we fitted to DFT, searched at random for the complexes, intermediates and saddles, with protons passing directly or by way of the other molecules. It kept only paths on which the named etchant breaks the named bond, though a water may bind the centre too, and which leave the cluster's other bonds whole. So an attack by another of the molecules, on another bond or on a capping group may be faster. Most of that search ran on a quicker network that we taught to copy the potential, which then refined the lowest. All structures are closed shells, so no path by way of radicals, or of the solid's own electrons and holes, was searched.", "structures_and_vibrations": "B3LYP-D4 in PySCF, in a C-PCM continuum of water with SMD's radii (but at least 2 Å for metals), then converged the lowest candidates, followed each saddle downhill to both its ends by relaxations in short steps, and gave the vibrations, by differences of its forces. Its basis is def2-SVP on H to F, and def2-TZVP on heavier atoms without the main groups' f functions, with diffuse functions on N, chalcogens and halogens. Every structure, vibration and energy here is from DFT or beyond. ", "energies": "Final energies are single points by PySCF, in the def2-TZVPD basis with density fitting, in SMD's continuum of water at 25 °C, with SMD18's radii for Br and I and at least 2 Å for each metal. Elements past Kr have def2's scalar-relativistic core potentials, and there is no other relativity, no spin–orbit coupling and no counterpoise correction. The second continuum is C-PCM, with 1.2 times the van der Waals radii (1.32 Å for H, and at least 2.4 Å for metals) and no surface tensions. The values in a vacuum are on the same structures. There most ions with two or more negative charges don't bind their last electrons, which only the basis holds in. CCSD(T) is a composite estimate of its basis limit in a vacuum, with ωB97M-V's solvation energy added: Hartree–Fock in quadruple zeta, MP2's correlation extrapolated from triple and quadruple zeta (both by PySCF), and Psi4's DLPNO-CCSD(T) less its local MP2 in triple zeta, with its normal cut-offs, but for a tight one on pairs and looser ones on triples. The bases are jun-cc-pV(n+d)Z for H, B to F and Al to Cl, cc-pwCVnZ for the d block, and aug-cc-pwCVnZ less its highest diffuse shell for the heavier p block, with core potentials from Cu on. The d block's outer cores and the heavier p block's d shells are correlated, and other cores are frozen. On 14 small reactions of ours, the local approximation was 0.014 eV (0.6% of their mean size) from canonical CCSD(T) on average, and at most 0.04 eV (3%), and bound every complex a little too weakly.", "charges_and_bond_orders": "Charges, Wiberg's bond orders (both in intrinsic atomic orbitals) and frontier levels are ωB97M-V's in SMD. Atoms are numbered by their lines in that point's own structure, and angles are in degrees.", "free_energies": "A free energy adds to each method's energy the zero-point and thermal terms of a rigid rotor and harmonic oscillator, with Grimme's free-rotor entropy for soft modes, at 1 mol/L. Each state is the lowest arrangement that was found for it, with no symmetry number or entropy of conformers, so values are for one bond. Changes of conformer and of hydrogen bonds, the moves of protons away from an intermediate's centre or within the reactants' and products' complexes, and a metal's uptake of water are all taken to be fast.", "barriers_and_rates": "The barrier is the largest rise in free energy along the path, from the separate reactants, their complex, or any intermediate that is reached before that rise's top. B3LYP-D4, with estimated thermal terms, judges which minima off the path are so reached. But where such a minimum seemed deep enough to raise the barrier, and its way in lay within about 30 kJ/mol of that top, ωB97M-V at 25 °C settles it for all methods. Every method's barrier is along the path that is lowest by ωB97M-V, which needn't be its own lowest. Rates are Eyring's, with no tunnelling or recrossing. The continuum is that of pure water at 25 °C at every temperature, which is a rough stand-in for a hot or concentrated bath, and its own entropy is counted in the energy. Bringing molecules together costs a gas's entropy here, so a barrier from the separate reactants probably grows too fast with temperature, by roughly 15 kJ/mol in 100 K, and these rates give no reliable activation energy."}, "known_errors": "These calculations missed their check against measurements, in every method. On 31 measured rates of molecules in water, ωB97M-V's barriers are 13 kJ/mol (17%) off on average, which is over a hundredfold in rate. It orders 49 of 53 clearly different pairs of molecules' rates rightly, but its differences are about as far off as the measured ones are large. Against 19 etch rates of Si, Ge and their compounds, each taken as one site's barrier, it's 27 kJ/mol (30%) off, and orders only 16 of 21 clear pairs rightly, so it doesn't predict selectivities. Its 22 activation energies are 30 kJ/mol (51%) too low on average. No molecule tested an oxidation, fluoride's attack on Si, or any bond of Si or Ge but Si–O, and nothing tested HfO₂, ZrO₂, a low-k film or any III–V compound but AlN. For Si–O bonds, ωB97M-V's barriers are 13 kJ/mol (19%) too high on average for four methylsiloxanes with H₃O⁺ and OH⁻, but 30 (30%) too low against six etch rates of silica. In our own tests, three new searches in place of the one, with an earlier and less thorough way of following them up, moved 102 barriers by 4 kJ/mol (6%) on average, 13 of them by over 10, and by at most 26. Converging and vibrating the structures again in a triple-zeta basis on every atom moved 21 smaller cases' barriers by 1.2 kJ/mol (1.4%) on average, and by at most 4. The forces leave out the grid's response. Adding it, on a finer grid, moved 34 structures' free energies by 0.3 kJ/mol on average (0.4% of a typical barrier), and by at most 3.", "separate_reactants": {"about": "The zero of every level is the cluster alone at 1 mol/L, and the etchant together with its waters at 1 mol/L, each in the continuum.", "cluster": {"centre": "Si2", "centre's_charge": 1.59, "centre's_neighbours": [{"atoms": "Si2–O5", "group": "O(Si), which leaves", "length_ang": 1.673, "bond_order": 0.7, "charge": -1.01, "hydrogen_bonds_accepted": 0}, {"atoms": "Si2–C1", "group": "CH₃", "length_ang": 1.865, "bond_order": 0.82, "charge": -0.92, "angle_from_the_leaving_atom": 108}, {"atoms": "Si2–C3", "group": "CH₃", "length_ang": 1.862, "bond_order": 0.84, "charge": -0.91, "angle_from_the_leaving_atom": 107}, {"atoms": "Si2–C4", "group": "CH₃", "length_ang": 1.865, "bond_order": 0.82, "charge": -0.92, "angle_from_the_leaving_atom": 108}], "highest_filled_eV": -10.222, "lowest_empty_eV": 1.002}, "etchant_with_its_waters": {"molecules": "NH₃ + 3 H₂O", "highest_filled_eV": -10.594, "imaginary_modes_counted_as_real_per_cm": ["14i"]}}, "mechanism": "associative: the centre takes a new group, and the bond breaks afterwards", "lowest_path_found": [{"point": "the reactants' complex", "molecules": "Si₂C₃H₁₂O + NH₃ + 3 H₂O", "free_energy_at_25_C_kJ_per_mol": {"ωB97M-V": 33.0, "PBE0-D3(BJ)": 31.4, "r²SCAN-D4": 31.6, "LC-ωPBE-D3(BJ)": 33.6, "ωB97M-V in C-PCM": 38.7}, "energy_without_thermal_terms_by_ωB97M-V_kJ_per_mol": -26.7, "centre": "Si2", "centre's_charge": 1.56, "centre's_neighbours": [{"atoms": "Si2–O5", "group": "O(Si), which leaves", "length_ang": 1.697, "bond_order": 0.67, "charge": -0.99, "hydrogen_bonds_accepted": 2}, {"atoms": "Si2–C1", "group": "CH₃", "length_ang": 1.862, "bond_order": 0.84, "charge": -0.91, "angle_from_the_leaving_atom": 107}, {"atoms": "Si2–C3", "group": "CH₃", "length_ang": 1.862, "bond_order": 0.84, "charge": -0.91, "angle_from_the_leaving_atom": 108}, {"atoms": "Si2–C4", "group": "CH₃", "length_ang": 1.859, "bond_order": 0.85, "charge": -0.9, "angle_from_the_leaving_atom": 106}], "imaginary_modes_counted_as_real_per_cm": ["20i"]}, {"point": "saddle 1", "what": "Between the two ends of its descents, Si2–N7 forms.", "unstable_mode_per_cm": "82i", "that_mode_mostly_changes": ["Si2–N7"], "free_energy_at_25_C_kJ_per_mol": {"ωB97M-V": 70.0, "PBE0-D3(BJ)": 76.6, "r²SCAN-D4": 75.2, "LC-ωPBE-D3(BJ)": 75.4, "ωB97M-V in C-PCM": 75.5}, "energy_without_thermal_terms_by_ωB97M-V_kJ_per_mol": 8.8, "note": "By ωB97M-V, with the thermal terms, it lies under a neighbouring minimum, and so is no barrier from that side.", "centre": "Si2", "centre's_charge": 1.51, "centre's_neighbours": [{"atoms": "Si2–O5", "group": "O(Si), which leaves", "length_ang": 1.753, "bond_order": 0.59, "charge": -0.99, "hydrogen_bonds_accepted": 2}, {"atoms": "Si2–C1", "group": "CH₃", "length_ang": 1.878, "bond_order": 0.85, "charge": -0.88, "angle_from_the_leaving_atom": 101}, {"atoms": "Si2–C3", "group": "CH₃", "length_ang": 1.873, "bond_order": 0.85, "charge": -0.88, "angle_from_the_leaving_atom": 101}, {"atoms": "Si2–C4", "group": "CH₃", "length_ang": 1.876, "bond_order": 0.84, "charge": -0.89, "angle_from_the_leaving_atom": 101}, {"atoms": "Si2–N7", "group": "NH₃", "length_ang": 2.704, "bond_order": 0.12, "charge": -0.83, "hydrogen_bonds_accepted": 0, "angle_from_the_leaving_atom": 179}]}, {"point": "intermediate 1", "what": "an adduct", "molecules": "Si₂C₃H₁₅NO + 3 H₂O", "free_energy_at_25_C_kJ_per_mol": {"ωB97M-V": 73.0, "PBE0-D3(BJ)": 78.2, "r²SCAN-D4": 76.8, "LC-ωPBE-D3(BJ)": 76.9, "ωB97M-V in C-PCM": 79.7}, "energy_without_thermal_terms_by_ωB97M-V_kJ_per_mol": 4.6, "centre": "Si2", "centre's_charge": 1.49, "centre's_neighbours": [{"atoms": "Si2–O5", "group": "O(Si), which leaves", "length_ang": 1.804, "bond_order": 0.52, "charge": -1.0, "hydrogen_bonds_accepted": 2}, {"atoms": "Si2–C1", "group": "CH₃", "length_ang": 1.886, "bond_order": 0.84, "charge": -0.88, "angle_from_the_leaving_atom": 98}, {"atoms": "Si2–C3", "group": "CH₃", "length_ang": 1.88, "bond_order": 0.85, "charge": -0.88, "angle_from_the_leaving_atom": 97}, {"atoms": "Si2–C4", "group": "CH₃", "length_ang": 1.885, "bond_order": 0.84, "charge": -0.88, "angle_from_the_leaving_atom": 97}, {"atoms": "Si2–N7", "group": "NH₃", "length_ang": 2.326, "bond_order": 0.25, "charge": -0.79, "hydrogen_bonds_accepted": 0, "angle_from_the_leaving_atom": 180}]}, {"point": "saddle 2", "what": "Between the two ends of its descents, Si2–O5 breaks.", "unstable_mode_per_cm": "75i", "that_mode_mostly_changes": ["Si2–O5"], "free_energy_at_25_C_kJ_per_mol": {"ωB97M-V": 112.0, "PBE0-D3(BJ)": 109.8, "r²SCAN-D4": 106.3, "LC-ωPBE-D3(BJ)": 111.4, "ωB97M-V in C-PCM": 124.2}, "energy_without_thermal_terms_by_ωB97M-V_kJ_per_mol": 46.5, "centre": "Si2", "centre's_charge": 1.5, "centre's_neighbours": [{"atoms": "Si2–O5", "group": "O(Si), which leaves", "length_ang": 2.848, "bond_order": 0.08, "charge": -1.05, "hydrogen_bonds_accepted": 2}, {"atoms": "Si2–C1", "group": "CH₃", "length_ang": 1.858, "bond_order": 0.88, "charge": -0.88, "angle_from_the_leaving_atom": 82}, {"atoms": "Si2–C3", "group": "CH₃", "length_ang": 1.86, "bond_order": 0.88, "charge": -0.88, "angle_from_the_leaving_atom": 81}, {"atoms": "Si2–C4", "group": "CH₃", "length_ang": 1.856, "bond_order": 0.88, "charge": -0.89, "angle_from_the_leaving_atom": 83}, {"atoms": "Si2–N7", "group": "NH₃", "length_ang": 1.916, "bond_order": 0.54, "charge": -0.75, "hydrogen_bonds_accepted": 0, "angle_from_the_leaving_atom": 178}]}, {"point": "the products' complex", "molecules": "SiC₃H₁₂N⁺ + SiH₃O⁻ + 3 H₂O", "free_energy_at_25_C_kJ_per_mol": {"ωB97M-V": 84.5, "PBE0-D3(BJ)": 72.6, "r²SCAN-D4": 74.9, "LC-ωPBE-D3(BJ)": 79.0, "ωB97M-V in C-PCM": 92.4}, "energy_without_thermal_terms_by_ωB97M-V_kJ_per_mol": 25.9, "centre": "Si2", "centre's_charge": 1.53, "centre's_neighbours": [{"atoms": "Si2–O5", "group": "O(Si), which leaves", "length_ang": 3.754, "bond_order": 0, "charge": -1.04, "hydrogen_bonds_accepted": 3}, {"atoms": "Si2–C1", "group": "CH₃", "length_ang": 1.856, "bond_order": 0.88, "charge": -0.89}, {"atoms": "Si2–C3", "group": "CH₃", "length_ang": 1.856, "bond_order": 0.88, "charge": -0.9}, {"atoms": "Si2–C4", "group": "CH₃", "length_ang": 1.856, "bond_order": 0.87, "charge": -0.9}, {"atoms": "Si2–N7", "group": "NH₃", "length_ang": 1.837, "bond_order": 0.62, "charge": -0.79, "hydrogen_bonds_accepted": 0}], "imaginary_modes_counted_as_real_per_cm": ["45i"]}], "barrier": {"at_25_C_kJ_per_mol": {"ωB97M-V": 112.0, "PBE0-D3(BJ)": 109.8, "r²SCAN-D4": 106.3, "LC-ωPBE-D3(BJ)": 111.4, "ωB97M-V in C-PCM": 124.2}, "range_over_the_methods_kJ_per_mol": 17.9, "that_range_as_percent_of_ωB97M-V's_barrier": 16, "by_ωB97M-V_it_runs": "from the separate reactants to saddle 2", "its_parts_by_ωB97M-V_kJ_per_mol": {"energy_in_a_vacuum": 169.0, "the_continuum": -122.5, "zero_point_energy": 11.1, "thermal_enthalpy": -2.7, "minus_T_times_entropy": 57.0}, "the_same_rise_by_the_structures'_B3LYP-D4_kJ_per_mol": 112.9}, "rates": [{"celsius": 25, "barrier_by_ωB97M-V_kJ_per_mol": 112.0, "log10_of_the_rate_per_second_with_1_mol_per_L_of_etchant": {"ωB97M-V": -6.8, "PBE0-D3(BJ)": -6.4, "r²SCAN-D4": -5.8, "LC-ωPBE-D3(BJ)": -6.7, "ωB97M-V in C-PCM": -9.0}, "log10_of_the_dilute_rate_constant_from_the_separate_reactants_by_ωB97M-V_L_per_mol_s": -6.8}, {"celsius": 80, "barrier_by_ωB97M-V_kJ_per_mol": 122.8, "log10_of_the_rate_per_second_with_1_mol_per_L_of_etchant": {"ωB97M-V": -5.3, "PBE0-D3(BJ)": -5.0, "r²SCAN-D4": -4.5, "LC-ωPBE-D3(BJ)": -5.2, "ωB97M-V in C-PCM": -7.1}}], "net_reaction": {"about": "That bond's reaction with the neutral reagent, between separate molecules in the continuum with no explicit water, each at 1 mol/L but for water, which is pure. Against eight measured equilibria, ωB97M-V's net reactions are 28 kJ/mol (109%) too favourable for the four in which HF replaces a borate's OH, and 6 (47%) off on average for the rest.", "smiles": "C[Si](C)(C)O[SiH3] + N >> C[Si](C)(C)N + O[SiH3]", "free_energy_at_25_C_kJ_per_mol": {"ωB97M-V": 59.7, "PBE0-D3(BJ)": 57.9, "r²SCAN-D4": 61.6, "LC-ωPBE-D3(BJ)": 59.7, "CCSD(T)": 60.6, "ωB97M-V in C-PCM": 63.9}, "energy_without_thermal_terms_by_ωB97M-V_kJ_per_mol": 64.4}, "other_saddles_or_held_points": {"about": "These are the structures' own B3LYP-D4 energies, with no thermal terms, above the reactants' complex. None is on the paths above.", "list": [{"between": ["the reactants' complex", "the products' complex"], "is_a_saddle": true, "energy_kJ_per_mol": 96.5, "changing_bonds_ang": ["Si–O 2.94", "Si–N 1.91"]}]}, "starts_in_the_search": 12120, "series": ["Si–OSiH₃, with OH or CH₃ on the centre, in which what changes is the number of CH₃ groups on the centre", "Si–OSiH₃, with F or CH₃ on the centre, in which what changes is the number of CH₃ groups on the centre", "Si–OSiH₃, with OSiH₃ or CH₃ on the centre, in which what changes is the number of CH₃ groups on the centre", "Si(CH₃)₂R–OSiH₃, in which what changes is the group R on the centre", "Si(CH₃)₃–OSiH₃ with each etchant"], "structures_ang": {"the separate cluster": ["C 0.764 1.252 1.228", "Si 0.421 -0.185 0.090", "C 1.201 -1.754 0.718", "C 0.972 0.202 -1.650", "O -1.230 -0.450 0.065", "Si -2.669 0.259 -0.264", "H 1.847 1.455 1.278", "H 0.409 1.042 2.251", "H 0.264 2.168 0.873", "H 2.298 -1.651 0.758", "H 0.963 -2.605 0.058", "H 0.844 -1.995 1.733", "H 0.472 1.108 -2.032", "H 0.740 -0.631 -2.334", "H 2.061 0.376 -1.682", "H -2.909 1.408 0.646", "H -3.740 -0.747 -0.069", "H -2.708 0.747 -1.667"], "the reactants' complex": ["C 1.304 -2.333 1.696", "Si 0.939 -0.960 0.492", "C 2.499 -0.110 -0.064", "C -0.076 -1.552 -0.948", "O -0.007 0.189 1.306", "Si 0.164 1.049 2.713", "N 0.465 1.836 -2.904", "O -2.852 -0.670 1.271", "O -3.444 0.502 -1.206", "O -1.208 1.957 -0.730", "H 1.916 -3.113 1.213", "H 1.863 -1.960 2.571", "H 0.373 -2.802 2.056", "H 3.079 0.264 0.795", "H 2.272 0.742 -0.724", "H 3.137 -0.814 -0.624", "H -1.011 -2.026 -0.611", "H 0.497 -2.297 -1.525", "H -0.332 -0.721 -1.623", "H -0.824 2.151 2.682", "H 1.537 1.600 2.813", "H -0.098 0.171 3.878", "H 1.448 1.870 -2.626", "H 0.326 2.585 -3.587", "H 0.336 0.954 -3.406", "H -3.150 -0.316 0.403", "H -1.905 -0.441 1.292", "H -2.622 1.055 -1.116", "H -3.248 -0.123 -1.920", "H -0.583 1.917 -1.520", "H -0.793 1.396 -0.049"], "saddle 1": ["C -0.776 -0.707 -2.250", "Si 0.319 -0.179 -0.819", "C 0.250 1.624 -0.313", "C 2.004 -0.996 -0.698", "O -0.499 -0.925 0.540", "Si -0.972 -2.480 0.828", "N 1.536 0.994 -2.929", "O -1.489 1.759 3.639", "O 0.607 0.128 2.912", "O -2.802 0.608 1.424", "H -1.234 0.171 -2.733", "H -0.195 -1.242 -3.017", "H -1.593 -1.369 -1.921", "H -0.275 2.223 -1.072", "H -0.271 1.755 0.647", "H 1.266 2.036 -0.208", "H 2.816 -0.315 -0.989", "H 2.056 -1.882 -1.354", "H 2.192 -1.333 0.334", "H -0.914 -2.722 2.289", "H -2.363 -2.695 0.357", "H -0.080 -3.439 0.130", "H 1.908 0.304 -3.584", "H 0.901 1.592 -3.462", "H 2.322 1.581 -2.643", "H -1.248 2.684 3.479", "H -0.672 1.242 3.429", "H 1.414 0.602 2.659", "H 0.252 -0.229 2.067", "H -2.030 0.142 1.050", "H -2.430 1.069 2.208"], "intermediate 1": ["C -1.933 1.146 1.101", "Si -0.507 -0.060 0.843", "C -0.756 -1.507 -0.332", "C 0.789 -0.242 2.199", "O 0.471 0.959 -0.278", "Si 1.001 2.507 -0.110", "N -1.767 -1.380 2.285", "O -0.470 0.898 -2.985", "O 2.528 -0.593 -1.319", "O 1.565 -0.851 -3.881", "H -1.848 2.052 0.480", "H -1.988 1.464 2.156", "H -2.895 0.668 0.856", "H -0.361 -2.436 0.111", "H -1.829 -1.668 -0.526", "H -0.257 -1.354 -1.299", "H 1.744 0.238 1.935", "H 0.436 0.204 3.144", "H 0.993 -1.307 2.398", "H 0.099 3.453 -0.816", "H 2.358 2.622 -0.700", "H 1.062 2.902 1.321", "H -1.912 -0.926 3.190", "H -1.318 -2.279 2.476", "H -2.694 -1.587 1.906", "H -0.225 0.883 -2.037", "H 0.179 0.284 -3.394", "H 1.795 -0.066 -0.921", "H 2.540 -1.420 -0.814", "H 1.242 -1.754 -4.016", "H 1.958 -0.853 -2.973"], "saddle 2": ["C 0.197 -1.180 -1.978", "Si 0.192 -1.394 -0.132", "C -1.421 -1.626 0.764", "C 1.587 -0.615 0.813", "O -0.778 1.281 -0.246", "Si -2.212 1.506 -0.938", "N 0.786 -3.215 -0.078", "O 1.394 2.418 -1.104", "O 1.779 3.296 1.547", "O -0.513 1.835 2.283", "H 1.178 -1.481 -2.380", "H 0.009 -0.139 -2.266", "H -0.573 -1.819 -2.441", "H -1.266 -2.276 1.642", "H -2.163 -2.110 0.107", "H -1.833 -0.671 1.112", "H 1.604 -0.996 1.847", "H 2.549 -0.866 0.338", "H 1.491 0.477 0.848", "H -2.689 0.319 -1.715", "H -2.220 2.651 -1.906", "H -3.295 1.800 0.055", "H 1.698 -3.345 -0.534", "H 0.888 -3.564 0.883", "H 0.133 -3.853 -0.550", "H 1.134 3.130 -1.706", "H 0.524 1.975 -0.824", "H 1.736 3.062 0.593", "H 1.010 2.812 1.924", "H -0.642 1.579 1.309", "H -0.283 1.009 2.732"], "the products' complex": ["C 1.135 -0.213 2.586", "Si 0.363 1.025 1.438", "C 0.954 2.760 1.727", "C -1.485 0.885 1.336", "O -0.107 -1.760 -1.035", "Si -0.349 -3.088 -0.153", "N 0.957 0.566 -0.238", "O -2.005 -0.286 -2.098", "O -0.589 2.048 -2.176", "O 1.427 -1.657 -3.201", "H 0.834 -0.001 3.625", "H 2.236 -0.167 2.534", "H 0.819 -1.239 2.342", "H 0.627 3.110 2.721", "H 0.544 3.449 0.971", "H 2.054 2.816 1.691", "H -1.791 -0.143 1.086", "H -1.935 1.151 2.307", "H -1.893 1.566 0.572", "H -0.674 -4.284 -0.991", "H -1.481 -2.936 0.814", "H 0.848 -3.462 0.663", "H 1.980 0.561 -0.319", "H 0.588 1.211 -0.966", "H 0.599 -0.406 -0.520", "H -2.714 -0.194 -1.445", "H -1.323 -0.889 -1.664", "H -0.232 2.155 -3.070", "H -1.153 1.233 -2.218", "H 0.836 -1.740 -2.397", "H 0.928 -2.072 -3.919"]}, "run_times": ["search by a learned potential (OrbMol-v2) plus a model of solvation (31 atoms): 841 s on 32 vCPUs (AMD EPYC).", "convergence of saddles, with the descents to their ends, by B3LYP-D4 in C-PCM water, in PySCF, 3 runs (31 atoms): 980 to 1,351 s each on 8 vCPUs (AMD EPYC, Intel Xeon).", "relaxation of the lowest candidates by B3LYP-D4 in C-PCM water, in PySCF, 3 runs (31 atoms): 473 to 533 s each on 8 vCPUs (AMD EPYC, Intel Xeon).", "vibrations by B3LYP-D4 in C-PCM water, in PySCF, 6 runs (18 to 31 atoms): 165 to 1,203 s each on 16 vCPUs (AMD EPYC, Intel Xeon).", "def2-TZVPD single points in PySCF, in four functionals in SMD water, and in ωB97M-V also in C-PCM and a vacuum, 11 runs (4 to 31 atoms): 14 to 1,223 s each on 4 vCPUs (AMD EPYC, Intel Xeon).", "search by a learned potential (OrbMol-v2) plus a model of solvation, 3 runs (13 to 18 atoms): 29 to 248 s each on 16 vCPUs (AMD EPYC).", "relaxation of the lowest candidates by B3LYP-D4 in C-PCM water, in PySCF, 5 runs (4 to 18 atoms): 17 to 288 s each on 4 vCPUs (AMD EPYC, Intel Xeon).", "vibrations by B3LYP-D4 in C-PCM water, in PySCF, 4 runs (4 to 16 atoms): 12 to 258 s each on 4 vCPUs (AMD EPYC).", "search by a learned potential (OrbMol-v2) plus a model of solvation, 2 runs (4 to 6 atoms): 14 to 18 s each on 4 vCPUs (AMD EPYC)."]}